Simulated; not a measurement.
{"formula": "Y3InO", "space_group": "Ama2", "property": "Bader charges", "method": {"name": "r²SCAN+rVV10, with Bader's analysis of an all-electron density by linearised augmented plane waves (LAPW), on the structure that was relaxed by PAW", "program": "The DFT code, after a first analysis in the DFT code", "known_error": "LAPW is used since a first analysis by PAW showed a very flat density between the atoms. There a small change of the density can create, remove or multiply the electrons outside the atoms, and the DFT code warns that even a small error or strain can change an atom's charge by over 1 e. We give no figure for LAPW's own error, and these values are for one functional, one volume and one k-mesh, and for its default basis. A larger basis can still change or remove a faint maximum."}, "notes": ["Sites are numbered by element in the order of the structure's list, and are given only where an element's atoms differ by 0.05 e or more.", "A Bader charge is not an oxidation state: in a salt it's usually smaller, and in an alloy it also counts how the atoms share the space.", "Our own script averages the atoms' charges, and gives any maximum of the density on a bond between two like atoms of a non-metal or metalloid to those atoms.", "Electrons between the atoms, as in an electride, count as an atom's unless the density has a maximum there."], "values": {"mean_charges_e": {"Y": 1.36, "In": -2.44, "O": -1.47}, "charges_of_unlike_sites_e": {"Y1": 1.0, "Y2": 1.72, "Y3": 1.36}, "mean_basin_volumes_Å3": {"Y": 20.7, "In": 49.7, "O": 13.4}, "electrons_outside_the_atoms_per_formula_unit": 0.17}, "structure": {"cell": {"a": 5.349, "b": 11.062, "c": 8.576}, "sites": [["Y", "4b", 0.25, 0.1056, 0], ["Y", "4b", 0.25, 0.1094, 0.4083], ["Y", "4b", 0.25, 0.3924, 0.1969], ["In", "4b", 0.25, 0.3185, 0.6857], ["O", "4a", 0, 0, 0.5474]], "relaxed_in": "r²SCAN+rVV10", "starting_structure": "a calculated one from the Alexandria database"}, "ground_state": {"method": "r²SCAN+rVV10", "program": "dft", "energy_above_hull_meV_per_atom": 39, "magnetic_order": "none"}, "notes_on_the_results": {"notes": ["The density has maxima away from the nuclei, whose 0.17 electrons per formula unit belong to no atom.", "Those maxima are faint: on the way to a nearby nucleus the density falls by at most 0.72%. The charges of a formula unit's atoms add up to the electrons outside the atoms, and so depend on them too.", "No other run in this record confirms LAPW's figures.", "The remaining notes are on the crystal's structure and ground state.", "The crystal lies 39 meV per atom above another structure of this formula, one built by analogy with a form of Pr₃InO, in space group Pm-3m."]}, "run_times": {"this_property": ["r²SCAN+rVV10 single point with Bader charges (10 atoms, 360 k-points): 25 s on 16 vCPUs (AMD EPYC).", "r²SCAN+rVV10 all-electron LAPW single point with Bader charges (10 atoms, 360 k-points): 4.0 min on 4 vCPUs (Intel Xeon).", "Together these used 23 vCPU-minutes."]}}